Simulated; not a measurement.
{"conductor": "Ru (hcp)", "space_group": "P6_3/mmc (194)", "shape": "a free-standing (10-10) film with both faces ending in Ru that, as cut, lies 0.78 Å above the next layer", "atoms_in_the_bare_cut's_repeat": "Ru16", "nominal_thickness_nm_at_r²SCAN's_lattice": 1.88, "series": ["The (10-10) films of Ru (hcp) with both faces ending in Ru that, as cut, lies 0.78 Å above the next layer", "Conductors' bare films of about 1.8 nm in thickness"], "about": "The ballistic conductance counts the channels that are open along the current, with the atoms at rest. It's the most that this perfect periodic structure could pass, with ideal contacts, and isn't a resistivity: a real line conducts far less once it's longer than a mean free path, and roughness can scatter its surface's states most.", "method": "Plane-wave PAW DFT in VASP, in r²SCAN, PBEsol and RPBE, at 450 eV, with the datasets Ru_pv, about 15 Å of vacuum and no dipole correction. The structure is r²SCAN's, and in PBEsol and RPBE it's scaled evenly to that method's own bulk volume, without being relaxed again. The self-consistent run, which gives the work function, has a Gaussian smearing of 0.06 eV, and k-points that span 60 Å or more. In its fixed potential we took the bands and their slopes at 187 k-points in r²SCAN. Our own script then continued each level linearly across its cell of that mesh, found the chemical potential at 300 K, and averaged the number of open channels over the electrons' energies. The bulk's values are calculated likewise, along the same direction. The nominal thickness is that of a layer that holds the conductor's atoms at the bulk's mean volume for an atom. The excess energy is at 0 K, over as much of the bulk crystal as its atoms make. 1 fΩ m² is 10⁻¹⁵ Ω m², and one quantum is 77.5 µS.", "structure_found_by": "It's a flat cut through the crystal. It keeps r²SCAN's bulk lattice along its plane, in the shortest repeat. PBEsol relaxed all its atoms, both as cut and from a shaken start with no symmetry. The shaken one ended no lower, to within 6 meV, so r²SCAN then relaxed the other. Longer repeats and other packings weren't searched, so it needn't be the lowest form, and a real film might reconstruct or break up. r²SCAN's relaxation has 0.1 eV of smearing, and k-points that span 40 Å or more. With those it also tried a start with parallel moments and one with mixed signs. The cell is 0.038 eV lower with moments, so it was relaxed again with them, and the other methods start from those. Each method's final run also started from larger moments, whose state is taken, with no further relaxation, if it's over 3 meV lower. Another magnetic order may be lower still.", "tests": "Our sums gave free electrons' exact conductance within 1% in one, two and three dimensions, but they can miscount at a node or a small gap, usually upwards, unless the mesh there is very fine. Several metals' bulk conductances are within about 1% of those that a second code, our DFT code, gave by another method, and CoSi's and CuAl2's within 3%. A finer mesh moved most tested bulks' by at most about 1%. In seven films, of Cu, Ru, Mo, NiAl, MoP, CoSi and NbAs, a cutoff of 600 eV, 5 Å more vacuum, denser k-points or a finer mesh for the bands moved r²SCAN's conductance by at most 1.1%, its excess energy by 0.4% and its work function by 0.03 eV (0.7%). ", "lab_check": "The conductance hasn't been checked against measurements. The work functions missed our check, on 24 clean faces of ten elements, in films of 1.5 nm or more, against Derry, Kern and Worth's recommended values (as arXiv:1902.07811 quotes them). On average r²SCAN's were 0.28 eV (5.9%) off, PBEsol's 0.20 eV (4.2%) and RPBE's 0.41 eV (8.7%), mostly too low, where our mark was 5%. Their changes between faces were 38 to 43% off, against a mark of 35%, though about 89% had the right sign.", "doubts": ["Some of these results are doubtful; see the notes after them."], "results": {"r²SCAN": {"ballistic_conductance_along": {"[1-210]": {"in_quanta_of_2e2_over_h_per_nm_of_width": 31.1, "per_area_of_the_cross_section_per_fOhm_m2": 1.28, "the_bulk's_per_fOhm_m2": 1.46, "over_the_bulk's": 0.881, "quanta_with_the_chemical_potential_shifted_by_eV": {"-0.2": 32.0, "-0.1": 32.2, "+0.1": 30.7, "+0.2": 30.5}, "percent_in_the_up_spin": 51, "conductivity_over_the_bulk's_if_all_states_had_one_lifetime": 0.712}, "[0001]": {"in_quanta_of_2e2_over_h_per_nm_of_width": 26.9, "per_area_of_the_cross_section_per_fOhm_m2": 1.11, "the_bulk's_per_fOhm_m2": 1.68, "over_the_bulk's": 0.661, "quanta_with_the_chemical_potential_shifted_by_eV": {"-0.2": 29.8, "-0.1": 28.1, "+0.1": 26.0, "+0.2": 26.9}, "percent_in_the_up_spin": 52, "conductivity_over_the_bulk's_if_all_states_had_one_lifetime": 0.432}}, "density_of_states_at_the_chemical_potential_per_eV_and_atom_of_the_conductor": 0.883, "the_bulk's_density_of_states": 0.771, "work_function_eV": 4.77, "excess_energy_eV_per_atom": 0.286, "excess_energy_per_nominal_surface_J_m2": 3.17, "moments_in_the_atoms'_spheres_muB": {"least": -0.02, "most": 0.44, "sum": 1.0}}, "PBEsol": {"lengths_scaled_by": 0.9942, "ballistic_conductance_along": {"[1-210]": {"in_quanta_of_2e2_over_h_per_nm_of_width": 31.5, "per_area_of_the_cross_section_per_fOhm_m2": 1.31, "the_bulk's_per_fOhm_m2": 1.47, "over_the_bulk's": 0.89, "quanta_with_the_chemical_potential_shifted_by_eV": {"-0.2": 31.3, "-0.1": 31.6, "+0.1": 30.9, "+0.2": 31.2}, "percent_in_the_up_spin": 50, "conductivity_over_the_bulk's_if_all_states_had_one_lifetime": 0.678}, "[0001]": {"in_quanta_of_2e2_over_h_per_nm_of_width": 27.4, "per_area_of_the_cross_section_per_fOhm_m2": 1.14, "the_bulk's_per_fOhm_m2": 1.69, "over_the_bulk's": 0.671, "quanta_with_the_chemical_potential_shifted_by_eV": {"-0.2": 28.4, "-0.1": 27.8, "+0.1": 26.4, "+0.2": 27.2}, "percent_in_the_up_spin": 52, "conductivity_over_the_bulk's_if_all_states_had_one_lifetime": 0.422}}, "density_of_states_at_the_chemical_potential_per_eV_and_atom_of_the_conductor": 1.04, "the_bulk's_density_of_states": 0.777, "work_function_eV": 4.9, "excess_energy_eV_per_atom": 0.304, "excess_energy_per_nominal_surface_J_m2": 3.42, "moments_in_the_atoms'_spheres_muB": {"least": 0.0, "most": 0.15, "sum": 0.38}}, "RPBE": {"lengths_scaled_by": 1.0099, "ballistic_conductance_along": {"[1-210]": {"in_quanta_of_2e2_over_h_per_nm_of_width": 30.9, "per_area_of_the_cross_section_per_fOhm_m2": 1.26, "the_bulk's_per_fOhm_m2": 1.43, "over_the_bulk's": 0.881, "quanta_with_the_chemical_potential_shifted_by_eV": {"-0.2": 31.2, "-0.1": 31.3, "+0.1": 30.3, "+0.2": 30.8}, "percent_in_the_up_spin": 51, "conductivity_over_the_bulk's_if_all_states_had_one_lifetime": 0.681}, "[0001]": {"in_quanta_of_2e2_over_h_per_nm_of_width": 27.0, "per_area_of_the_cross_section_per_fOhm_m2": 1.1, "the_bulk's_per_fOhm_m2": 1.65, "over_the_bulk's": 0.67, "quanta_with_the_chemical_potential_shifted_by_eV": {"-0.2": 29.1, "-0.1": 27.9, "+0.1": 25.7, "+0.2": 27.5}, "percent_in_the_up_spin": 53, "conductivity_over_the_bulk's_if_all_states_had_one_lifetime": 0.426}}, "density_of_states_at_the_chemical_potential_per_eV_and_atom_of_the_conductor": 1.06, "the_bulk's_density_of_states": 0.845, "work_function_eV": 4.6, "excess_energy_eV_per_atom": 0.251, "excess_energy_per_nominal_surface_J_m2": 2.74, "moments_in_the_atoms'_spheres_muB": {"least": -0.01, "most": 0.25, "sum": 0.64}}, "PBEsol+SOC": {"no_result": "It's magnetic in PBEsol, and we added spin–orbit coupling only where there are no moments."}}, "agreement_on_the_conductance_per_area": {"[1-210]": {"range_across_methods_as_percent_of_their_mean": 4, "it_is": "below the bulk's in every method"}, "[0001]": {"range_across_methods_as_percent_of_their_mean": 3, "it_is": "below the bulk's in every method"}}, "inside_the_film": {"about": "In r²SCAN. The shares of the conductance along [1-210] weigh each state by its projections on the atoms' spheres, which favour d orbitals.", "layers": 16, "spacings_of_the_top_layers_in_the_bulk_and_here_A": [[0.782, 0.688], [1.564, 1.544], [0.782, 0.777]], "percent_of_the_conductance_by_layer_from_the_top": [["Ru", 8.1], ["Ru", 7.5], ["Ru", 6.5], ["Ru", 5.4], ["Ru", 5.7], ["Ru", 6.1], ["Ru", 5.5], ["Ru", 5.1], ["Ru", 5.1], ["Ru", 5.5], ["Ru", 6.1], ["Ru", 5.7], ["Ru", 5.4], ["Ru", 6.5], ["Ru", 7.5], ["Ru", 8.1]]}, "structure_in_r²SCAN": {"repeat_A": [[2.7086, 0.0, 0.0], [0.0, 4.2646, 0.0]], "currents'_directions": {"[1-210]": [1.0, 0.0, 0.0], "[0001]": [0.0, 1.0, 0.0]}, "atoms_A": [["Ru", 0.0, 5.331, 7.604], ["Ru", 1.354, 3.198, 8.292], ["Ru", 1.354, 5.331, 9.836], ["Ru", 0.0, 3.198, 10.613], ["Ru", 0.0, 5.331, 12.196], ["Ru", 1.354, 3.198, 12.975], ["Ru", 1.354, 5.331, 14.539], ["Ru", 0.0, 3.198, 15.323], ["Ru", 0.0, 5.331, 16.877], ["Ru", 1.354, 3.198, 17.661], ["Ru", 1.354, 5.331, 19.225], ["Ru", 0.0, 3.198, 20.004], ["Ru", 0.0, 5.331, 21.587], ["Ru", 1.354, 3.198, 22.364], ["Ru", 1.354, 5.331, 23.908], ["Ru", 0.0, 3.198, 24.596]], "their_moments_muB": [0.43, 0.01, 0.02, 0.0, -0.01, 0.02, 0.01, -0.02, -0.02, 0.01, 0.02, -0.01, 0.0, 0.02, 0.01, 0.43]}, "notes_on_the_results": {"doubts": ["It has moments in r²SCAN, unlike the bulk in these runs. r²SCAN tends to overestimate a metal's moments, so they may be too large or spurious.", "The methods differ by over half on the largest moment, which is part of their spread."]}, "run_times": ["r²SCAN relaxation of a bulk crystal, in VASP, 2 runs (2 atoms): 24 to 67 s each on 16 vCPUs (AMD EPYC).", "r²SCAN bands of a bulk crystal, in VASP (2 atoms): 178 s on 16 vCPUs (AMD EPYC).", "PBEsol relaxation of a bulk crystal, in VASP, 2 runs (2 atoms): 9 to 29 s each on 16 vCPUs (AMD EPYC).", "PBEsol bands of a bulk crystal, in VASP (2 atoms): 74 s on 16 vCPUs (AMD EPYC).", "RPBE relaxation of a bulk crystal, in VASP, 2 runs (2 atoms): 18 to 44 s each on 16 vCPUs (AMD EPYC, Intel Xeon).", "RPBE bands of a bulk crystal, in VASP (2 atoms): 67 s on 16 vCPUs (AMD EPYC).", "PBEsol bands with spin–orbit coupling of a bulk crystal, in VASP (2 atoms): 340 s on 16 vCPUs (AMD EPYC).", "PBEsol relaxation of a film, in VASP, 2 runs (16 atoms): 746 to 1,375 s each on 16 vCPUs (AMD EPYC).", "r²SCAN relaxation of a film, in VASP, 2 runs (16 atoms): 1,944 to 2,052 s each on 16 vCPUs (AMD EPYC, Intel Xeon).", "r²SCAN single point of a film, in VASP, 3 runs (16 atoms): 1,556 to 3,722 s each on 16 vCPUs (AMD EPYC, Intel Xeon).", "r²SCAN bands of a film, in VASP (16 atoms): 6,709 s on 16 vCPUs (AMD EPYC).", "r²SCAN single point of a bulk crystal, in VASP (2 atoms): 294 s on 16 vCPUs (AMD EPYC).", "PBEsol bands of a film, in VASP (16 atoms): 4,988 s on 16 vCPUs (Intel Xeon).", "PBEsol single point of a film, in VASP (16 atoms): 1,525 s on 16 vCPUs (Intel Xeon).", "PBEsol single point of a bulk crystal, in VASP (2 atoms): 55 s on 16 vCPUs (AMD EPYC).", "RPBE bands of a film, in VASP (16 atoms): 4,254 s on 16 vCPUs (Intel Xeon).", "RPBE single point of a film, in VASP (16 atoms): 2,642 s on 16 vCPUs (AMD EPYC).", "RPBE single point of a bulk crystal, in VASP (2 atoms): 94 s on 16 vCPUs (AMD EPYC)."]}